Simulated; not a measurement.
{"step": "CH3NH* → CH2NH* + H*", "face": "RuAl(100)", "about": "Part of a network of reactions for the thermal atomic layer deposition of RuAl on itself. The slab was cut from the crystal at rev-vdW-DF2's lattice (a = 2.993 Å), and is 8.8 Å thick, with its lowest 57% of atoms held and Al outermost. In rev-vdW-DF2 it had the lowest surface energy of 8 endings of 5 low-index faces that aren't polar, each in its smallest cell, at chemical potentials midway between those of the film's equilibria with its two neighbouring solids. In rev-vdW-DF2's tests of this slab with Cl, CO and an adatom, a finer k-mesh than the energies' moved an energy of adsorption by up to 0.02 eV (0.9%), a wider cell (where the site was the same) by 0.02 eV (0.9%), and more held layers by 0.02 eV (1.2%), where the percentages are of those energies' mean size.", "method": "Plane-wave PAW DFT in our DFT code. rev-vdW-DF2 made the structures and vibrations, from starts that learned potentials proposed, and r²SCAN+rVV10, optB88-vdW and RPBE are single points on those structures. optB88-vdW is close kin to rev-vdW-DF2, so their agreement shows little, and RPBE has no dispersion, so it binds large fragments too weakly. A star marks what is adsorbed. Each fragment is alone in its cell on a clean face, where a film that grows is crowded and rough. Energies are electronic, with no zero-point energy unless they say so. The slab is Al48Ru36, with its lowest 48 atoms held, in a cell of 1.07 nm² by 25 Å, with a dipole correction. Its k-mesh is 2×2 shifted for structures and 3×3 for energies, which are extrapolated from a Gaussian smearing of 0.2 eV. Each energy had a search for lower electronic states. rev-vdW-DF2's also tested for a magnet, and the other methods have spin only where it found one. Wavenumbers are with the slab held still, so by the reduced mass the stretch of a bond to one of its atoms is too low, by up to about half where that atom is much the lighter. Reactants and products are each at their lowest found, and apart, from runs that aren't among those timed here. Atoms count as bonded within 1.22 times the sum of their covalent radii plus 0.1 Å, and hollows of different stacking aren't told apart.", "search": "The learned potential PET-MAD began 18 scans and 40 guesses with the bonds half made, and refined the lowest, which it also tried at 24 other places. Another learned potential climbed from 32 copies of the lowest tops. DFT tried 2 of the lowest paths, and a lower one may exist. Moves between sites and conformers are taken to be faster than the step. One calculator jumped between all these structures, which is the likely cause of any warning on its trajectory's energy.", "known_errors": ["Against 15 barriers of small molecules on Ru, Rh, Ir and NiAl, derived from measurements (three are those of functionals that match molecular beams, one of them RPBE), the mean absolute error was 0.41 eV (46% of the mean size) in rev-vdW-DF2, 0.50 (55%) in r²SCAN+rVV10, 0.35 (39%) in optB88-vdW and 0.16 (18%) in RPBE. On average rev-vdW-DF2 put the 7 from the gas 0.56 eV (77%) too low, the 5 splittings on the surface 0.29 eV (31%) too low and the 3 recombinations 0.28 eV (22%) too high. In rev-vdW-DF2, 29 differences between them of over 0.2 eV (0.87 on average) were 58% off, and 86% had the right sign. So rev-vdW-DF2 missed our pass mark (0.2 eV and 25%, with differences under 50% off and 85% right in sign). RPBE met it. Trends between faces are barely tested. No measured case had a halogen, a precursor or a large ligand, or was on Mo or a silicide.", "A random 162 steps were searched again on PET-MAD alone, about three times as hard and from another seed. In rev-vdW-DF2 its top was over 0.1 eV lower (about 14% of a typical barrier) in 24, and that much higher in 11. Only 10 of the lower ones were converged saddles that lead to the products, and those were at most 0.5 eV lower.", "As a test of the program alone, VASP made r²SCAN+rVV10 single points on the same structures for 1099 steps of smaller fragments without spin. Its barriers differed from our DFT code's by a mean 0.004 eV (0.6% of their mean size), and by at most 0.03."], "outcome": "The top is a saddle that was converged on DFT's forces, with a negative curvature along its mode. DFT relaxations from its two sides gave the structures before and after it. Those could stop at 0.05 eV/Å, so either may be a shelf and no true minimum.", "top_above_the_reactants_eV": {"r²SCAN+rVV10": 1.46, "optB88-vdW": 1.32, "RPBE": 1.35}, "reaction_energy_eV": {"rev-vdW-DF2": 0.62, "r²SCAN+rVV10": 0.87, "optB88-vdW": 0.53, "RPBE": 0.66, "range": "0.34 eV, 51% of their mean size (0.34 eV without RPBE)", "signs": "agree"}, "rates": {"about": "By transition-state theory, at kT/h over the highest in free energy of the top and the two sides, with no tunnelling, diffusion or count of equivalent paths. Where two fragments meet, a constant is per site, and is to be multiplied by both coverages. The adsorbate's atoms vibrate harmonically on a rigid slab, with imaginary modes and those under 50 cm⁻¹ raised to that, which understates the entropy of what is loosely bound.", "°C": [200, 300, 400], "forward": {"rev-vdW-DF2_zero_point_change_to_the_top_eV": -0.17, "rev-vdW-DF2_prefactor_over_the_top_at_300_°C_per_s": "5.9e+12", "log10_rate_constant_per_s": {"rev-vdW-DF2": [0.3, 2.6, 4.1], "r²SCAN+rVV10": [-1.0, 1.4, 3.2], "optB88-vdW": [0.5, 2.7, 4.2], "RPBE": [0.2, 2.4, 4.0], "range": [1.5, 1.3, 1.0], "range_without_RPBE": [1.5, 1.3, 1.0]}}, "backward": {"rev-vdW-DF2_zero_point_change_to_the_top_eV": -0.01, "rev-vdW-DF2_prefactor_over_the_top_at_300_°C_per_s": "1.9e+13", "log10_rate_constant_per_s": {"rev-vdW-DF2": [5.8, 7.1, 8.1], "r²SCAN+rVV10": [7.0, 8.2, 9.0], "optB88-vdW": [4.9, 6.4, 7.5], "RPBE": [6.0, 7.3, 8.2], "range": [2.1, 1.8, 1.5], "range_without_RPBE": [2.1, 1.8, 1.5]}}}, "in_rev-vdW-DF2": {"apart": {"CH3NH*": "N to 2 Al", "CH2NH*": "C to 1 Al; N to 2 Al", "H*": "H to 1 Al"}, "along_the_path": {"before": {"parting_C1–H2_Å": 1.1, "bonded": "N to 2 Al"}, "top": {"eV_against_the_top_on_the_structures_mesh": 0.0, "parting_C1–H2_Å": 1.92, "bonded": "H to 1 Al; N to 1 Al"}, "after": {"eV_against_the_top_on_the_structures_mesh": -0.19, "parting_C1–H2_Å": 3.8, "bonded": "H to 1 Al; N to 1 Al"}}, "at_the_top": {"bonds_to_the_slab_Å": {"H2–Al(s)": [1.76], "N5–Al(s)": [2.0]}, "own_bonds_Å": {"C1–H3": 1.09, "C1–H4": 1.09, "C1–N5": 1.32, "N5–H6": 1.03}, "bader_charge_e": -0.97, "bader_charges_e": {"C1": 0.57, "H2": -0.6, "H3": 0.02, "H4": 0.06, "N5": -1.37, "H6": 0.35}, "work_function_eV": {"clean": 3.36, "with_it": 3.13}, "largest_move_of_a_slab_atom_Å": 0.25, "wavenumbers_cm-1": "400i 104 176 256 305 374 515 707 873 947 1051 1216 1339 1363 1495 2993 3102 3366", "structure_Å": "C1 0.00 0.00 2.69; H2 -0.66 1.59 1.84; H3 0.98 0.43 2.46; H4 -0.46 0.30 3.63; N5 -0.38 -1.09 2.05; H6 -1.24 -1.50 2.44; Al(s) -0.78 2.25 0.22; Al(s) 0.01 -1.69 0.19"}}, "run_times": ["a search for a fragment's poses with the learned potential PET-MAD (90 atoms): 215 s on 16 vCPUs (AMD EPYC).", "a search for a step's saddles with the learned potential PET-MAD (90 atoms): 809 s on 16 vCPUs (AMD EPYC).", "rev-vdW-DF2 search for a saddle and its ends in our DFT code, with the learned potential PET-MAD choosing the steps (90 atoms): 2,532 s on 16 vCPUs (AMD EPYC).", "rev-vdW-DF2 relaxation of a slab in our DFT code (84 atoms): 28 s on 16 vCPUs (AMD EPYC).", "rev-vdW-DF2 single point on a slab in our DFT code, with a search for lower electronic states, 3 runs (84 to 90 atoms): 19 to 255 s each on 16 vCPUs (AMD EPYC).", "r²SCAN+rVV10 single point on a slab in our DFT code, with a search for lower electronic states, 2 runs (84 to 90 atoms): 89 to 147 s each on 16 vCPUs (AMD EPYC).", "optB88-vdW single point on a slab in our DFT code, with a search for lower electronic states, 2 runs (84 to 90 atoms): 42 to 53 s each on 16 vCPUs (AMD EPYC).", "RPBE single point on a slab in our DFT code, with a search for lower electronic states, 2 runs (84 to 90 atoms): 21 to 45 s each on 16 vCPUs (AMD EPYC).", "searches for saddles and their ends with a learned potential, and not DFT (90 atoms): 11 s on one shared H100.", "rev-vdW-DF2 force constants of an adsorbate by finite differences in our DFT code (90 atoms): 633 s on 16 vCPUs (AMD EPYC)."]}